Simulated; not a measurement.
{"series": "Co through sheets with no defect", "what_changes": "the sheet", "about": "These values are gathered from the members' own records, and the series may have further members that aren't given here. A pair of members is compared in the methods that have both. The methods disagree on it if two put it in opposite orders, each by more than any stated margin, and it's otherwise too close to tell if one is within that margin. Signs are counted likewise. A percentage is null where the mean size is within the margin. Agreement between methods doesn't show that they're right.", "quantities": [{"quantity": "the barrier for one neutral atom to pass through, from where it lands on the upper face (0 where it falls into the opening; a low one can hide a deep trap, as it leaves out the energy to get away), in eV", "methods_and_checks": ["Plane-wave PAW DFT in our DFT code, on a neutral, free-standing sheet. r²SCAN+rVV10 (in TaS₂ and NbS₂, rev-vdW-DF2) relaxed the minima and paths, which the learned potential PET-MAD-S 1.6 proposed, and the other functionals are single points at its structures. The barriers are unchecked, as we found no measured one for a metal's passage through a known opening. Against related measurements, mostly on supported sheets or bulk crystals, r²SCAN+rVV10 missed two of our marks. Taking a top under the free atom's energy plus 0.3 eV as passable, it gave 4 of 5 reported outcomes (3 of them inferred with DFT's help), but not the only one that was blocked, Au at bilayer silica. For K on graphene it gave a binding 46% (0.46 eV) stronger, and a height just over 7% lower, than those on graphite, against marks of 25% and 7%. It met our marks on 6 bond lengths in graphene's holes (1.2% off on average; 4 are EXAFS fits of N-doped carbon powders) and on adatoms' sites and magnetism (5 of 6 right, but not Co's site). The search can miss a lower path or minimum. A second one, with other random starts and twice the effort, moved 5 of 58 random cases' barriers by over 0.1 eV: one down by 0.4 eV (53%), and four up by 8 to 14%. Another learned potential led DFT to a barrier over 0.1 eV lower in 2 of 27 (by 4 to 5%), and to such a deeper minimum in 1 of 28 (by 7% of its binding). Cells about twice as large moved 10 barriers by 0.05 eV on average (1.5% of their mean, but 45% of the smallest), and their binding energies by up to 7%, though the cases that depend most on the k-mesh weren't among them. In 4 cases VASP, on the same structures, differed by up to 0.02 eV in the barrier (at most 8%) and up to 0.13 eV in the binding energy (29% of that one)."], "members": [{"member": "graphene", "note": "In r²SCAN+rVV10 the cell's moment is 3 μB at the upper landing and 1 at the top, so the barrier assumes that the spin changes freely on the way.", "r²SCAN+rVV10": 7.87, "HSE06+rVV10": 8.92, "rev-vdW-DF2": 6.99, "RPBE": 6.94}, {"member": "hexagonal bilayer SiO₂", "r²SCAN+rVV10": 0.0, "HSE06+rVV10": 0.0, "rev-vdW-DF2": 0.01, "RPBE": 0.02}, {"member": "monolayer 1H-MoSe₂", "r²SCAN+rVV10": 0.81, "HSE06+rVV10": 0.61, "rev-vdW-DF2": 0.85, "RPBE": 0.81}, {"member": "monolayer 1H-MoTe₂", "note": "A trap lies on the path, out of which the atom has to climb about 1.5 eV in r²SCAN+rVV10, more than the barrier from above.", "r²SCAN+rVV10": 0.91, "HSE06+rVV10": 1.29, "rev-vdW-DF2": 0.71, "RPBE": 0.79}, {"member": "monolayer 1H-NbS₂", "note": "In rev-vdW-DF2 the cell's moment is 3 μB at the upper landing and 0 at the top, so the barrier assumes that the spin changes freely on the way.", "rev-vdW-DF2": 1.93, "r²SCAN+rVV10": 2.45, "RPBE": 2.15}, {"member": "monolayer 1H-TaS₂", "note": "In rev-vdW-DF2 the cell's moment is 2 μB at the upper landing and 1 at the top, so the barrier assumes that the spin changes freely on the way.", "rev-vdW-DF2": 2.15, "r²SCAN+rVV10": 2.46, "RPBE": 2.38}, {"member": "monolayer 1H-WSe₂", "r²SCAN+rVV10": 0.96, "HSE06+rVV10": 1.16, "rev-vdW-DF2": 0.83, "RPBE": 0.94}, {"member": "monolayer 1H-WS₂", "r²SCAN+rVV10": 3.13, "HSE06+rVV10": 3.33, "rev-vdW-DF2": 2.97, "RPBE": 3.36}, {"member": "monolayer 1T-HfSe₂", "note": "In r²SCAN+rVV10 the cell's moment is 3 μB at the upper landing and 1 at the top, so the barrier assumes that the spin changes freely on the way.", "r²SCAN+rVV10": 1.6, "HSE06+rVV10": 2.01, "rev-vdW-DF2": 1.25, "RPBE": 1.43}, {"member": "monolayer 1T-HfS₂", "r²SCAN+rVV10": 2.42, "HSE06+rVV10": 2.48, "rev-vdW-DF2": 2.24, "RPBE": 2.31}, {"member": "monolayer 1T-PtSe₂", "r²SCAN+rVV10": 0.8, "HSE06+rVV10": 0.89, "rev-vdW-DF2": 0.72, "RPBE": 0.88}, {"member": "monolayer 1T-PtS₂", "note": "From above the atom can stop at a height of 2.5 Å, but a way that never rises more than 0.1 eV above that leads on to a minimum that is 0.80 eV lower, in r²SCAN+rVV10 on the coarser k-mesh. So that minimum is taken as the landing.", "r²SCAN+rVV10": 2.44, "HSE06+rVV10": 2.6, "rev-vdW-DF2": 2.24, "RPBE": 2.51}, {"member": "monolayer 1T-SnS₂", "r²SCAN+rVV10": 2.18, "HSE06+rVV10": 2.33, "rev-vdW-DF2": 2.07, "RPBE": 2.08}, {"member": "monolayer 1T-TiS₂", "HSE06+rVV10": 2.16, "rev-vdW-DF2": 1.71, "RPBE": 1.83}, {"member": "monolayer 1T-ZrS₂", "note": "In r²SCAN+rVV10 the cell's moment is 3 μB at the upper landing and 1 at the top, so the barrier assumes that the spin changes freely on the way.", "r²SCAN+rVV10": 2.2, "HSE06+rVV10": 2.4, "rev-vdW-DF2": 1.81, "RPBE": 1.98}, {"member": "monolayer GaS", "note": "From above the atom can stop at a height of 2.9 Å, but a way that never rises more than 0.1 eV above that leads on to a minimum that is 0.26 eV lower, in r²SCAN+rVV10 on the coarser k-mesh. So that minimum is taken as the landing. A trap lies on the path, out of which the atom has to climb about 1.9 eV in r²SCAN+rVV10, more than the barrier from above.", "r²SCAN+rVV10": 0.58, "HSE06+rVV10": 0.57, "rev-vdW-DF2": 0.6, "RPBE": 0.67}, {"member": "monolayer GaSe", "note": "From above the atom can stop at a height of 3.0 Å, but a way that never rises more than 0.1 eV above that leads on to a minimum that is 0.31 eV lower, in r²SCAN+rVV10 on the coarser k-mesh. So that minimum is taken as the landing.", "r²SCAN+rVV10": 0.31, "HSE06+rVV10": 0.28, "rev-vdW-DF2": 0.34, "RPBE": 0.39}, {"member": "monolayer InSe", "note": "A trap lies on the path, out of which the atom has to climb about 1.1 eV in r²SCAN+rVV10, more than the barrier from above.", "r²SCAN+rVV10": 0.6, "HSE06+rVV10": 0.54, "rev-vdW-DF2": 0.51, "RPBE": 0.62}, {"member": "monolayer h-BN", "note": "In r²SCAN+rVV10 the cell's moment is 3 μB at the upper landing and 1 at the top, so the barrier assumes that the spin changes freely on the way.", "r²SCAN+rVV10": 5.49, "HSE06+rVV10": 6.22, "rev-vdW-DF2": 4.63, "RPBE": 4.53}]}, {"quantity": "the atom's binding energy in the deepest minimum that was found at the opening with the sheet's atoms in their places, from the free atom (positive where it binds), in eV", "methods_and_checks": ["Plane-wave PAW DFT in our DFT code, on a neutral, free-standing sheet. r²SCAN+rVV10 (in TaS₂ and NbS₂, rev-vdW-DF2) relaxed the minima and paths, which the learned potential PET-MAD-S 1.6 proposed, and the other functionals are single points at its structures. The barriers are unchecked, as we found no measured one for a metal's passage through a known opening. Against related measurements, mostly on supported sheets or bulk crystals, r²SCAN+rVV10 missed two of our marks. Taking a top under the free atom's energy plus 0.3 eV as passable, it gave 4 of 5 reported outcomes (3 of them inferred with DFT's help), but not the only one that was blocked, Au at bilayer silica. For K on graphene it gave a binding 46% (0.46 eV) stronger, and a height just over 7% lower, than those on graphite, against marks of 25% and 7%. It met our marks on 6 bond lengths in graphene's holes (1.2% off on average; 4 are EXAFS fits of N-doped carbon powders) and on adatoms' sites and magnetism (5 of 6 right, but not Co's site). The search can miss a lower path or minimum. A second one, with other random starts and twice the effort, moved 5 of 58 random cases' barriers by over 0.1 eV: one down by 0.4 eV (53%), and four up by 8 to 14%. Another learned potential led DFT to a barrier over 0.1 eV lower in 2 of 27 (by 4 to 5%), and to such a deeper minimum in 1 of 28 (by 7% of its binding). Cells about twice as large moved 10 barriers by 0.05 eV on average (1.5% of their mean, but 45% of the smallest), and their binding energies by up to 7%, though the cases that depend most on the k-mesh weren't among them. In 4 cases VASP, on the same structures, differed by up to 0.02 eV in the barrier (at most 8%) and up to 0.13 eV in the binding energy (29% of that one)."], "members": [{"member": "graphene", "r²SCAN+rVV10": 0.82, "HSE06+rVV10": 0.27, "rev-vdW-DF2": 0.78, "RPBE": 0.14}, {"member": "hexagonal bilayer SiO₂", "r²SCAN+rVV10": 0.42, "HSE06+rVV10": -0.03, "rev-vdW-DF2": 0.12, "RPBE": -0.69}, {"member": "monolayer 1H-MoSe₂", "r²SCAN+rVV10": 2.0, "HSE06+rVV10": 1.12, "rev-vdW-DF2": 2.33, "RPBE": 1.58}, {"member": "monolayer 1H-MoTe₂", "r²SCAN+rVV10": 3.44, "HSE06+rVV10": 2.48, "rev-vdW-DF2": 3.89, "RPBE": 2.92}, {"member": "monolayer 1H-NbS₂", "rev-vdW-DF2": 4.61, "r²SCAN+rVV10": 3.96, "RPBE": 3.69}, {"member": "monolayer 1H-TaS₂", "rev-vdW-DF2": 4.4, "r²SCAN+rVV10": 3.8, "RPBE": 3.48}, {"member": "monolayer 1H-WSe₂", "r²SCAN+rVV10": 1.71, "HSE06+rVV10": 0.79, "rev-vdW-DF2": 2.07, "RPBE": 1.3}, {"member": "monolayer 1H-WS₂", "r²SCAN+rVV10": 2.15, "HSE06+rVV10": 1.14, "rev-vdW-DF2": 2.5, "RPBE": 1.71}, {"member": "monolayer 1T-HfSe₂", "r²SCAN+rVV10": 3.58, "HSE06+rVV10": 2.62, "rev-vdW-DF2": 4.0, "RPBE": 3.13}, {"member": "monolayer 1T-HfS₂", "r²SCAN+rVV10": 3.54, "HSE06+rVV10": 2.68, "rev-vdW-DF2": 3.98, "RPBE": 3.19}, {"member": "monolayer 1T-PtSe₂", "r²SCAN+rVV10": 2.53, "HSE06+rVV10": 1.86, "rev-vdW-DF2": 2.55, "RPBE": 1.83}, {"member": "monolayer 1T-PtS₂", "r²SCAN+rVV10": 3.22, "HSE06+rVV10": 2.48, "rev-vdW-DF2": 3.13, "RPBE": 2.55}, {"member": "monolayer 1T-SnS₂", "r²SCAN+rVV10": 3.97, "HSE06+rVV10": 2.92, "rev-vdW-DF2": 4.48, "RPBE": 3.64}, {"member": "monolayer 1T-TiS₂", "r²SCAN+rVV10": 4.25, "HSE06+rVV10": 3.1, "rev-vdW-DF2": 4.62, "RPBE": 3.69}, {"member": "monolayer 1T-ZrS₂", "r²SCAN+rVV10": 3.91, "HSE06+rVV10": 2.98, "rev-vdW-DF2": 4.3, "RPBE": 3.45}, {"member": "monolayer GaS", "r²SCAN+rVV10": 3.43, "HSE06+rVV10": 2.5, "rev-vdW-DF2": 3.74, "RPBE": 2.93}, {"member": "monolayer GaSe", "r²SCAN+rVV10": 3.49, "HSE06+rVV10": 2.57, "rev-vdW-DF2": 3.81, "RPBE": 3.03}, {"member": "monolayer InSe", "r²SCAN+rVV10": 3.04, "HSE06+rVV10": 2.19, "rev-vdW-DF2": 3.36, "RPBE": 2.59}, {"member": "monolayer h-BN", "r²SCAN+rVV10": 0.76, "HSE06+rVV10": 0.26, "rev-vdW-DF2": 0.56, "RPBE": 0.0}], "agreement": {"margin": 0.1, "all methods": {"on_each_member's_sign": {"agree": 17, "disagree": 1, "too_close_to_tell": 1}, "on_each_pair's_order": {"agree": 150, "disagree": 1, "too_close_to_tell": 20}}, "rev-vdW-DF2 against r²SCAN+rVV10": {"on_each_member's_sign": {"agree": 19, "disagree": 0}, "on_each_pair's_order": {"agree": 155, "disagree": 1, "too_close_to_tell": 15}, "mean_difference": 0.274, "mean_absolute_difference_as_percent_of_the_mean_size": 12.0, "mean_absolute_difference_in_changes_between_members_as_percent_of_their_mean_size": 21.9}, "RPBE against r²SCAN+rVV10": {"on_each_member's_sign": {"agree": 17, "disagree": 1, "too_close_to_tell": 1}, "on_each_pair's_order": {"agree": 156, "disagree": 0, "too_close_to_tell": 15}, "mean_difference": -0.519, "mean_absolute_difference_as_percent_of_the_mean_size": 18.3, "mean_absolute_difference_in_changes_between_members_as_percent_of_their_mean_size": 15.6}, "HSE06+rVV10 against r²SCAN+rVV10": {"on_each_member's_sign": {"agree": 16, "disagree": 0, "too_close_to_tell": 1}, "on_each_pair's_order": {"agree": 123, "disagree": 0, "too_close_to_tell": 13}, "mean_difference": -0.843, "mean_absolute_difference_as_percent_of_the_mean_size": 31.0, "mean_absolute_difference_in_changes_between_members_as_percent_of_their_mean_size": 16.0}}}]}